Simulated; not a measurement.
{"material": "amorphous SiO₂/largely crystalline HfO₂ with an oxide layer of 75% Lu and 25% Gd", "family": "dipole layers between amorphous silica and largely crystalline hafnia", "design": {"dopant": "Lu", "codopant": "Gd", "share": 25}, "added_cations_1e14_per_cm2": {"Gd": 1.81, "Lu": 5.44}, "method": "Learned potentials made this structure. NEP89 quenched the two films, and PET-MAD relaxed them, and then, with every mass set to 25 u, melted the middle of the stack at 5000 K, held it at 3200 K for 4.5 ps, cooled it to 1400 K in 9 ps and then to 100 K, and relaxed it. r²SCAN in VASP at 420 eV (PAW, Γ point, dipole correction) then relaxed it for up to 12 steps, towards 0.12 eV/Å. Atoms tagged 0 stayed where the potentials put them, and those tagged 2 moved as one body. A threshold shift is the vacuum step of a blank, which is the same stack with a layer of HfO₂, less this stack's. The learned potential is poor for open 4f shells, so it melted Y in place of Gd, and only the DFT relaxation tells the two apart. There Gd is trivalent, with its 4f electrons held in the core, so their levels are left out of the gap. Our DFT code has no PAW file of Eu, Gd or Yb with 4f in the core, so VASP calculated these cells. The undoped ones are our DFT code's.", "check_against_measurements": "This method missed its check: for six elements, differences between mean shifts were 0.32 V off, where 0.25 was allowed and predicting no change gives 0.44. That supports a large change's direction, and not its size. The other quantities are unchecked. Measured with Gd alone, in other stacks: about −0.35 V from a cap of unknown dose, though +0.11 V without the gate's silicon overlayer (Caraveo-Frescas et al., Applied Physics Letters, 2012). No measured shift was compared for Lu.", "limits": "There is no silicon channel, gate metal or fixed charge, and the layer was put at the interface by hand. The potentials have no explicit long-range electrostatics. PET-MAD's energies favour large dipoles more than r²SCAN's do, so it probably exaggerates differences between layers. The slab's free faces can set its gap. The melt's height is fixed by an assumed volume for each oxide, which the added thickness mostly repeats.", "note": "This is one small glass. Its step scatters from glass to glass by 0.6 to 1.2 V, depending on the layer, so only the mean of many is a prediction. A state's shares are of its weight inside VASP's PAW spheres, and another division would give other shares.", "zero_of_the_shifts": "The blank only adds HfO₂ to HfO₂, which should shift nothing, yet its vacuum step lies 0.26 ± 0.05 V from that of the stack with no layer, for an unknown cause. So the zero of these shifts is unsure by about that much, and those from the blank were mostly more negative than the measured ones.", "threshold_shift_of_all_cells_V": {"mean": -0.373, "standard_error": 0.072, "cells": 128, "mean_from_the_stack_with_no_layer": -0.108}, "r2SCAN": {"vacuum_step_hafnia_less_silica_eV": -1.504, "slab_gap_eV": 3.712, "highest_filled_state_shares": {"O": 0.91, "Si": 0.01, "Hf": 0.02, "Gd": 0.03, "Lu": 0.04}, "lowest_empty_state_shares": {"O": 0.2, "Si": 0.0, "Hf": 0.8, "Gd": 0.0, "Lu": 0.0}, "threshold_shift_V": 0.402, "largest_force_left_eV_per_angstrom": 0.168, "dopants": {"Gd": {"effective_coordination_number": 5.94, "oxygen_bond_angstrom": 2.33, "share_of_its_oxygens_on_Si": 0.36, "share_of_its_oxygens_on_Hf": 0.64}, "Lu": {"effective_coordination_number": 5.41, "oxygen_bond_angstrom": 2.189, "share_of_its_oxygens_on_Si": 0.48, "share_of_its_oxygens_on_Hf": 0.59}}, "Si_O_Si_bridges": 39, "oxygens_on_one_Si": 18, "O_O_bonds": 0}, "structure_from_the_learned_potentials": {"cell_angstrom": [10.5, 10.5, 29.0], "elements": "O Si O Si O O Si Si O Si O Si O O O O Si O O O O Si Si O O O Si O O O O O Si O O O O Si O O O O Si O O Si Si Si O O O Si O O Si O O O O O O Si Si O O O O O Si Si Si Si O O O O O Hf O Hf O Hf O O O O Hf O O O Hf O O O Hf Hf O O O O O Hf O O O Hf O O O O O Hf Hf Hf Hf Hf Hf O O Hf O O O O Hf Hf O Hf O O Hf O Hf O O O O Hf Hf Hf O O O O O O O O Gd O O Lu Lu O Lu O Lu O Lu Gd O O Lu O", "tags": "11000111100000111010100001100110101010001001010000001100100111111111110012121112111122121221121111122122122212211212212221221212222211112212121111111111111111111111", "positions_angstrom": [[2.976, 10.015, 12.81], [7.142, 10.152, 11.668], [5.775, 4.204, 5.592], [0.482, 7.724, 6.235], [7.397, 4.171, 7.602], [2.87, 3.512, 9.926], [4.205, 10.498, 11.862], [3.82, 7.911, 14.925], [2.336, 0.903, 9.614], [7.151, 4.893, 6.155], [1.87, 5.605, 8.47], [2.647, 4.184, 8.481], [4.549, 8.046, 6.493], [10.038, 4.964, 7.467], [7.96, 1.051, 11.882], [7.033, 5.24, 10.461], [6.274, 6.534, 9.946], [0.224, 9.252, 5.691], [7.492, 7.653, 9.762], [6.677, 8.81, 7.606], [5.681, 10.358, 12.456], [1.114, 0.074, 6.143], [10.056, 5.0, 5.835], [2.691, 8.866, 8.396], [0.391, 0.531, 7.512], [4.023, 1.637, 11.535], [2.652, 2.104, 10.651], [0.072, 7.45, 7.811], [1.223, 1.496, 5.362], [10.229, 5.874, 9.962], [0.43, 0.194, 13.102], [8.544, 4.627, 5.331], [2.581, 9.766, 9.74], [0.797, 4.043, 5.355], [1.791, 2.432, 11.98], [3.434, 2.932, 5.646], [6.92, 10.125, 10.034], [5.918, 7.465, 7.124], [4.088, 4.281, 7.745], [10.306, 6.548, 5.353], [5.192, 6.859, 11.185], [8.363, 1.619, 7.697], [0.286, 5.98, 8.491], [7.315, 2.575, 9.731], [2.669, 10.062, 6.197], [7.406, 6.914, 17.908], [9.507, 0.617, 8.319], [7.537, 9.067, 8.952], [5.611, 6.534, 8.416], [2.092, 7.518, 6.183], [8.942, 9.605, 8.424], [4.738, 3.371, 6.549], [9.212, 6.53, 13.045], [9.667, 1.274, 9.824], [7.131, 2.637, 8.086], [1.788, 3.089, 7.609], [9.266, 3.188, 11.664], [5.706, 2.26, 7.319], [6.842, 6.506, 6.187], [8.968, 10.339, 20.0], [4.044, 9.695, 10.464], [8.524, 2.055, 10.72], [10.409, 7.248, 13.852], [3.692, 7.054, 13.494], [9.606, 8.064, 15.039], [3.636, 6.705, 16.065], [7.786, 8.862, 12.284], [1.438, 9.334, 10.82], [1.4, 9.58, 12.461], [4.837, 6.148, 12.644], [1.808, 2.898, 5.971], [3.081, 8.616, 6.831], [2.464, 4.248, 17.139], [1.981, 8.948, 23.665], [5.769, 2.13, 19.393], [5.481, 8.946, 23.661], [8.025, 0.602, 17.406], [0.11, 6.568, 19.401], [8.27, 2.727, 19.028], [3.732, 2.549, 23.227], [3.241, 2.633, 18.894], [7.343, 0.806, 19.281], [1.012, 8.291, 19.426], [3.582, 9.187, 18.598], [3.734, 4.018, 21.836], [7.233, 4.017, 21.845], [4.556, 7.92, 19.735], [1.99, 6.505, 23.61], [5.585, 10.134, 19.988], [0.231, 4.021, 21.849], [7.231, 2.544, 23.232], [4.144, 4.251, 14.997], [8.398, 4.424, 15.438], [8.981, 6.504, 23.617], [3.378, 4.651, 18.946], [10.306, 3.43, 19.336], [0.623, 9.654, 17.315], [7.627, 9.976, 14.922], [1.461, 4.904, 19.799], [1.985, 3.697, 23.657], [7.235, 1.292, 21.646], [2.377, 5.177, 15.471], [3.74, 6.547, 21.651], [0.224, 1.295, 21.651], [0.667, 6.08, 14.74], [5.484, 5.136, 22.133], [0.229, 9.267, 21.851], [7.234, 6.545, 21.654], [9.989, 4.154, 17.539], [3.73, 9.266, 21.844], [8.979, 3.696, 23.665], [6.522, 3.961, 19.16], [3.476, 3.044, 13.353], [3.733, 7.798, 23.238], [2.156, 8.195, 17.449], [0.231, 7.8, 23.245], [8.981, 5.137, 22.141], [2.114, 0.195, 20.049], [5.483, 1.253, 23.597], [7.232, 7.797, 23.241], [3.73, 1.292, 21.645], [6.548, 2.706, 16.243], [7.234, 9.264, 21.847], [5.483, 6.502, 23.611], [3.956, 0.798, 19.277], [0.23, 2.549, 23.235], [6.242, 7.625, 18.742], [5.482, 10.38, 22.128], [0.233, 6.547, 21.659], [8.979, 8.948, 23.669], [1.98, 10.384, 22.134], [5.479, 3.695, 23.658], [0.359, 10.317, 19.213], [3.34, 6.723, 18.771], [4.207, 4.664, 12.423], [9.211, 5.102, 20.052], [1.98, 1.257, 23.602], [8.98, 10.384, 22.135], [8.556, 2.778, 16.619], [1.984, 5.137, 22.135], [5.24, 8.678, 14.926], [8.978, 1.254, 23.608], [0.235, 1.694, 18.57], [5.217, 5.136, 20.071], [4.562, 0.744, 17.333], [7.347, 7.036, 16.266], [5.055, 4.311, 17.713], [2.616, 8.83, 15.535], [5.754, 0.29, 15.489], [1.748, 3.499, 14.307], [4.292, 1.695, 14.564], [9.559, 6.008, 16.341], [8.871, 5.324, 11.329], [8.963, 7.256, 18.281], [7.383, 8.007, 14.146], [0.972, 8.129, 13.044], [4.101, 2.694, 16.657], [9.646, 1.77, 15.294], [0.084, 2.255, 13.331], [6.245, 4.98, 15.691], [0.921, 6.562, 17.437], [6.129, 6.131, 13.669], [9.463, 10.184, 15.861], [7.391, 5.269, 17.903]]}, "structure_after_r2SCAN": {"cell_angstrom": [10.5, 10.5, 29.0], "elements": "O Si O Si O O Si Si O Si O Si O O O O Si O O O O Si Si O O O Si O O O O O Si O O O O Si O O O O Si O O Si Si Si O O O Si O O Si O O O O O O Si Si O O O O O Si Si Si Si O O O O O Hf O Hf O Hf O O O O Hf O O O Hf O O O Hf Hf O O O O O Hf O O O Hf O O O O O Hf Hf Hf Hf Hf Hf O O Hf O O O O Hf Hf O Hf O O Hf O Hf O O O O Hf Hf Hf O O O O O O O O Gd O O Lu Lu O Lu O Lu O Lu Gd O O Lu O", "tags": "11000111100000111010100001100110101010001001010000001100100111111111110012121112111122121221121111122122122212211212212221221212222211112212121111111111111111111111", "positions_angstrom": [[3.038, 10.028, 12.759], [7.189, 10.137, 11.62], [5.775, 4.204, 5.592], [0.482, 7.724, 6.235], [7.397, 4.171, 7.602], [2.881, 3.526, 9.924], [4.27, 10.494, 11.813], [3.977, 7.876, 14.706], [2.488, 0.92, 9.426], [7.151, 4.893, 6.155], [1.87, 5.605, 8.47], [2.647, 4.184, 8.481], [4.549, 8.046, 6.493], [10.038, 4.964, 7.467], [7.984, 1.045, 11.865], [7.025, 5.211, 10.413], [6.314, 6.53, 9.896], [0.224, 9.252, 5.691], [7.536, 7.63, 9.711], [6.677, 8.81, 7.606], [5.742, 10.338, 12.432], [1.114, 0.074, 6.143], [10.056, 5.0, 5.835], [2.691, 8.866, 8.396], [0.391, 0.531, 7.512], [4.122, 1.622, 11.406], [2.735, 2.06, 10.531], [0.072, 7.45, 7.811], [1.223, 1.496, 5.362], [10.24, 5.843, 9.963], [0.478, 0.089, 13.232], [8.544, 4.627, 5.331], [2.633, 9.799, 9.695], [0.797, 4.043, 5.355], [1.838, 2.249, 11.855], [3.434, 2.932, 5.646], [6.904, 10.139, 10.001], [5.918, 7.465, 7.124], [4.088, 4.281, 7.745], [10.306, 6.548, 5.353], [5.219, 6.908, 11.072], [8.363, 1.619, 7.697], [0.286, 5.98, 8.491], [7.332, 2.573, 9.733], [2.669, 10.062, 6.197], [7.58, 6.729, 17.573], [9.507, 0.617, 8.319], [7.537, 9.067, 8.952], [5.611, 6.534, 8.416], [2.092, 7.518, 6.183], [8.942, 9.605, 8.424], [4.738, 3.371, 6.549], [9.256, 6.516, 12.892], [9.691, 1.266, 9.819], [7.131, 2.637, 8.086], [1.788, 3.089, 7.609], [9.315, 3.173, 11.624], [5.706, 2.26, 7.319], [6.842, 6.506, 6.187], [9.106, 10.152, 19.606], [4.081, 9.665, 10.437], [8.548, 2.044, 10.703], [10.552, 7.152, 13.616], [3.797, 6.988, 13.321], [9.822, 7.936, 14.852], [3.707, 6.689, 15.864], [7.866, 8.821, 12.121], [1.445, 9.524, 10.774], [1.472, 9.586, 12.423], [4.923, 6.093, 12.468], [1.808, 2.898, 5.971], [3.081, 8.616, 6.831], [2.613, 4.108, 16.896], [2.137, 8.766, 23.24], [5.919, 1.955, 19.06], [5.637, 8.764, 23.236], [8.177, 0.5, 17.053], [0.298, 6.368, 18.993], [8.437, 2.559, 18.699], [3.888, 2.366, 22.802], [3.356, 2.446, 18.563], [7.493, 0.636, 18.901], [1.145, 8.11, 19.006], [3.744, 9.012, 18.224], [3.89, 3.836, 21.411], [7.389, 3.834, 21.42], [4.704, 7.744, 19.343], [2.146, 6.323, 23.185], [5.74, 9.957, 19.595], [0.387, 3.839, 21.424], [7.386, 2.362, 22.807], [4.222, 4.208, 14.776], [8.618, 4.229, 15.119], [9.136, 6.322, 23.192], [3.583, 4.462, 18.654], [10.507, 3.26, 19.015], [0.782, 9.53, 16.943], [7.893, 9.844, 14.632], [1.649, 4.725, 19.462], [2.141, 3.514, 23.232], [7.391, 1.109, 21.221], [2.476, 5.135, 15.297], [3.895, 6.364, 21.226], [0.38, 1.113, 21.226], [0.8, 5.917, 14.388], [5.64, 4.953, 21.708], [0.385, 9.084, 21.426], [7.39, 6.362, 21.23], [10.165, 4.035, 17.251], [3.886, 9.084, 21.42], [9.135, 3.513, 23.24], [6.701, 3.754, 18.816], [3.572, 3.025, 13.159], [3.888, 7.615, 22.813], [2.307, 8.051, 17.113], [0.387, 7.617, 22.82], [9.137, 4.954, 21.716], [2.246, 0.009, 19.64], [5.638, 1.07, 23.172], [7.387, 7.614, 22.816], [3.886, 1.109, 21.22], [6.762, 2.546, 15.924], [7.389, 9.081, 21.422], [5.639, 6.32, 23.186], [4.107, 0.632, 18.901], [0.386, 2.366, 22.81], [6.391, 7.45, 18.358], [5.638, 10.198, 21.703], [0.389, 6.365, 21.234], [9.135, 8.765, 23.244], [2.136, 10.201, 21.709], [5.635, 3.512, 23.233], [0.486, 10.157, 18.82], [3.477, 6.534, 18.456], [4.297, 4.617, 12.206], [9.383, 4.913, 19.668], [2.135, 1.074, 23.177], [9.136, 10.202, 21.71], [8.754, 2.617, 16.383], [2.14, 4.955, 21.71], [5.422, 8.589, 14.727], [9.133, 1.071, 23.183], [0.318, 1.532, 18.188], [5.414, 4.968, 19.687], [4.714, 0.638, 17.0], [7.548, 6.84, 15.934], [5.202, 4.069, 17.395], [2.743, 8.794, 15.241], [6.039, 0.281, 15.196], [1.849, 3.43, 14.14], [4.429, 1.674, 14.297], [9.707, 5.822, 15.991], [8.851, 5.268, 11.267], [9.137, 7.045, 17.951], [7.533, 7.888, 13.949], [1.093, 8.057, 12.812], [4.131, 2.552, 16.342], [9.875, 1.7, 15.08], [0.204, 2.262, 13.215], [6.421, 4.774, 15.383], [1.113, 6.363, 17.021], [6.257, 6.04, 13.428], [9.802, 10.086, 15.35], [7.533, 5.082, 17.568]]}, "run_times": ["melt and quench of 2 cells with the learned potential PET-MAD, 64 runs (164 atoms): 4,223 to 5,994 s each on 4 vCPUs (AMD EPYC).", "r²SCAN relaxation in VASP, 128 runs (164 atoms): 2,207 to 19,687 s each on 16 vCPUs (AMD EPYC, Intel Xeon).", "HSE06 single point in VASP, 4 runs (164 atoms): 1,446 to 2,193 s each on 16 vCPUs (AMD EPYC)."]}